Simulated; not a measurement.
{"formula": "LiSr2AlSi2", "space_group": "Ibam", "property": "relaxed structure and formation energy", "method": {"name": "r²SCAN", "program": "dft", "known_error": "On alloys and other crystals with few anions or none in our tests, it missed measured formation enthalpies by 0.05 eV per atom and volumes by 1.5% on average. Its competing phases and elements may have used any of our builds. Put on one zero, their energies agreed within 0.13 meV per atom in nine of ten, but about one magnetic run in fifty ended in another state."}, "notes": ["A learned potential took the relaxation's first steps, and DFT finished it. No distortion of lower symmetry was looked for, except any that an order of spins or orbitals brings, so the crystal may be unstable against one.", "The hull is built from a list of measured and predicted phases of these elements, in the same method. Most of those were relaxed by a learned potential and then loosely by DFT, which in a few left the potential's cell as it was.", "The formation energy is relative to bcc Li, fcc Sr (ferromagnetic in r²SCAN, unlike the real metal; the moments lower that metal by about 8 meV per Sr atom), fcc Al and diamond Si.", "Our list of phases has no other structure of this formula, so none was compared."], "caution": "Some of these results are doubtful; see the notes after them.", "structure": {"cell": {"a": 6.309, "b": 14.424, "c": 6.295}, "sites": [["Li", "4a", 0, 0, 0.25], ["Sr", "8j", 0.2385, 0.163, 0], ["Al", "4b", 0.5, 0, 0.25], ["Si", "8j", 0.2309, 0.3981, 0]], "relaxed_in": "r²SCAN", "before_relaxation": {"source": "a calculated one from the Alexandria database", "space_group": "Ibam", "cell": {"a": 6.295, "b": 14.498, "c": 6.298}, "sites": [["Li", "4a", 0, 0, 0.25], ["Sr", "8j", 0.2394, 0.1633, 0], ["Al", "4b", 0.5, 0, 0.25], ["Si", "8j", 0.2325, 0.3977, 0]]}}, "values": {"formation_energy_eV_per_atom": -0.49, "energy_above_hull_meV_per_atom": 0, "cohesive_energy_eV_per_atom": 3.51, "band_gap_eV": 0.0, "states_at_fermi_level_per_eV_per_atom": 0.04, "unenhanced_sommerfeld_coefficient_mJ_per_K2_per_mol_of_atoms": 0.11, "density_g_per_cm3": 3.08, "volume_Å3_per_atom": 23.87, "magnetic_order": "none", "dimensions_of_bonding": 3, "is_polar": false, "nearest_neighbours_Å": {"Al–Si": 2.6, "Li–Si": 2.74, "Li–Sr": 3.2}, "neighbours": {"Li": "4 Si at 2.74 Å, 2 Li at 3.15 Å, 2 Al at 3.15 Å and 4 Sr at 3.20 Å", "Sr": "2 Li at 3.20 Å, 5 Si at 3.23 to 3.39 Å, 2 Al at 3.27 Å and 4 Sr at 4.03 Å [1 more Si at 3.83 Å]", "Al": "4 Si at 2.60 Å, 2 Al at 3.15 Å, 2 Li at 3.15 Å and 4 Sr at 3.27 Å", "Si": "2 Al at 2.60 Å, 2 Li at 2.74 Å and 5 Sr at 3.23 to 3.39 Å [1 more Sr at 3.83 Å]"}, "lowest_mixture_of_other_formulas": [{"formula": "Sr3Al2Si2", "space_group": "Immm", "share_of_atoms": 0.555, "formation_energy_eV_per_atom": -0.483, "structure_is_from": "the Materials Project"}, {"formula": "LiSr2Si3", "space_group": "Fddd", "share_of_atoms": 0.279, "formation_energy_eV_per_atom": -0.511, "structure_is_from": "the Materials Project"}, {"formula": "Li14AlSi4", "space_group": "I-42d", "share_of_atoms": 0.156, "formation_energy_eV_per_atom": -0.266, "structure_is_by_analogy": true}, {"formula": "Li2SrSi", "space_group": "Pmmn", "share_of_atoms": 0.011, "formation_energy_eV_per_atom": -0.357, "structure_is_by_analogy": true}], "energy_above_that_mixture_meV_per_atom": -34}, "notes_on_the_results": {"notes": ["The states at the Fermi level are averaged over about 0.1 eV. Its bands overlap so little that this average may be what gives it most of them, so they and the Sommerfeld coefficient are only rough.", "The relaxed crystal is itself among the listed phases, one from Alexandria.", "No moments survive from a start with parallel spins.", "It has no gap, as the valence and conduction bands overlap, by at least 0.08 eV.", "Its bands, in r²SCAN, touch or overlap only slightly, and that functional can close a real gap."]}, "run_times": {"relaxation_and_ground_state": ["The learned potential PET-MAD, first guess at the structure, which DFT may not use (12 atoms): 13 s on 4 vCPUs (AMD EPYC).", "r²SCAN single point, 3 runs (12 atoms): from 9 s (120 k-points, light settings) to 20 s (120 k-points, spin-polarised, light settings) on 4 vCPUs (Intel Xeon), summing to 43 s.", "r²SCAN single point (12 atoms, 320 k-points): 8 s on 16 vCPUs (Intel Xeon).", "r²SCAN relaxation (12 atoms, 147 k-points, 4 steps): 14 s on 16 vCPUs (Intel Xeon).", "r²SCAN single point with band energies, 2 runs (12 atoms, 160 k-points): 19 s (bands at 169 k-points) and 19 s (bands at 513 k-points) on 16 vCPUs (Intel Xeon).", "r²SCAN single point with band energies, 2 runs (12 atoms, 160 k-points): 15 s (bands at 10 k-points) and 19 s (bands at 18 k-points) on 4 vCPUs (Intel Xeon).", "Together these used 22 vCPU-minutes."]}}